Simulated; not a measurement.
{"formula": "Sr3ZnAl4", "space_group": "Pmmn", "property": "optical response and colour of a metal", "method": {"name": "r²SCAN", "program": "dft", "known_error": "In our tests on 21 metals, its reflectance near 633 nm missed the measured one by 4 percentage points in the median, but by 19 to 28 in copper, TiN and AuAl₂, and in an earlier test by 38 in VN."}, "notes": ["The spectrum is that of independent particles, without local fields or spin–orbit coupling. The free electrons' damping isn't calculated, but taken as 0.1 eV. The transitions between bands are smeared by 0.1 eV, and their lifetimes, which would smooth peaks and dips, are left out.", "A reflectance is a flat surface's at normal incidence, and the colour is that of its mirror reflection in daylight. They and ε are means over polarisations. The film is free-standing and has that mean ε, and the sunlight is AM1.5G. The sphere is far smaller than the wavelength, and a value for a range is a mean over photon energy. The dip is the lowest clear local minimum from 390 to 750 nm, and its place is only rough.", "The lowest plasmon is taken as the first energy at which ε₁ rises through zero with an ε₂ under 2, or under 5 if that zero is sharp. The strongest peak of energy loss can lie far higher. Over 8 eV ε₁ often grazes zero, so the plasmon can be many eV wide, and another zero could have counted. Its energy hasn't been tested against measurement."], "structure": {"origin_choice": 2, "cell": {"a": 5.919, "b": 12.302, "c": 6.164}, "sites": [["Sr", "2a", 0.25, 0.25, 0.033], ["Sr", "4e", 0.25, 0.5067, 0.6931], ["Zn", "2b", 0.25, 0.75, 0.8204], ["Al", "4e", 0.25, 0.6377, 0.1878], ["Al", "4f", 0.0057, 0.25, 0.5269]], "relaxed_in": "r²SCAN", "starting_structure": "a calculated one from the Alexandria database"}, "values": {"unscreened_plasma_energy_of_free_electrons_eV": 2.37, "least_unscreened_plasma_energy_over_polarisations_eV": 1.28, "polarisation_of_plasmon_and_onset": "along a", "lowest_plasmon_eV": 11.1, "interband_onset_eV": null, "reflectance_percent": {"450 nm": 53, "550 nm": 55, "633 nm": 54, "650 nm": 54}, "permittivity_at_633_nm": {"ε1": 2.2, "ε2": 23}, "dip_in_reflectance": {"wavelength_nm": 740, "reflectance_percent": 51}, "interband_ε2": {"0.5 eV": 13, "0.75 eV": 20, "1 eV": 21, "1.25 eV": 26, "1.5 eV": 25, "2 eV": 23, "3 eV": 13, "5 eV": 4.0}, "colour_CIELAB": {"L*": 79, "a*": -1, "b*": 2, "C*": 2}, "sunlight_absorbed_by_an_opaque_piece_percent": 47, "daylight_through_a_10_nm_film_percent": 22, "width_of_hyperbolic_range_eV": 0.09, "absorption_of_a_small_sphere_in_water_um2_per_um3": {"400 to 700 nm": 16, "700 to 1350 nm": 4.6}, "mean_interband_ε2_from_800_to_2500_nm": 22}, "ground_state": {"method": "r²SCAN", "program": "dft", "energy_above_hull_meV_per_atom": 14, "magnetic_order": "none"}, "notes_on_the_results": {"notes": ["The free electrons' plasma energy is 2.37 eV (3.2 along a, 1.3 along b and 2.2 along c). The plasmon is given for light polarised along a, where the crystal conducts best. That polarisation's ε₁ first rises through zero at 0.61 eV, but with an ε₂ of 26 that is too damped to count as a plasmon. The lowest zero that is sharp, or has little loss, is the plasmon at 11.10 eV.", "Up to 8 eV, the mean ε₂ of the transitions between bands has a local peak of 28 at 1.4 eV. For light polarised along a, the ε₂ of the transitions between bands is already over 1 at 0.3 eV, the lowest energy that is looked at, so no onset is given. A clear window, in which it stays under 1 just above the plasmon, is looked for only where the plasmon lies under 5 eV.", "At 633 nm, by axis, ε is −1.3 + 23i along a, 5.7 + 18i along b and 2.1 + 28i along c. Depending on the polarisation, it reflects 57% along a, 48% along b and 58% along c, a contrast of 11 points by the unrounded values.", "The absorption of a small sphere of it in water has no strong, clear peak between 0.5 and 5 eV, but rises to 136 μm² per μm³ by 5 eV. The sphere's plasmon needs ε₁ near −3.5 and a small ε₂.", "From 0.3 eV, the lowest energy that is looked at, to 0.39 eV the crystal is hyperbolic: ε₁ is negative for one polarisation and positive for another, and in both larger in size than ε₂. The loss matters least at 0.30 eV, where ε is −73 + 45i along a, 15 + 9.2i along b and −11 + 23i along c. Its upper end is set by the negative ε₁, and just beyond it ε is −27 + 27i along a."]}, "run_times": {"this_property": ["r²SCAN single point with independent-particle optics (16 atoms, 144 k-points, 152 empty bands, k·p interpolation between the k-points): 15 min on 16 vCPUs (AMD EPYC)."]}}